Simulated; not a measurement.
{"material": "ZrO2 with Si on 3.12% of the cation sites and Sn on 3.12% of the cation sites, stress-free", "series": ["Fluorite oxides with 1 Si on cation sites and 1 Sn on cation sites, in a cell of 32 formula units, stress-free: the host changes", "ZrO2 with 1 Si on cation sites and 1 X on cation sites, in a cell of 32 formula units, stress-free: the element X changes", "ZrO2 with n Si on cation sites and n Sn on cation sites, in a cell of 32 formula units, stress-free: the number n changes"], "method": "Plane-wave PAW DFT in our DFT code, with static nuclei, in a neutral periodic cell of 32 formula units, Zr30SiSnO64. Structures were searched with the learned potential PET-MAD, which also proposed the steps, and relaxed on r²SCAN+rVV10's forces at the k-point (¼, ¼, ¼). Values in r²SCAN, PBEsol and LDA are each relaxed again in that functional, on its own lattice, and HSE06's are single points on the r²SCAN+rVV10 structures. Energies, gaps and charges are taken on four k-points that include Γ, after a search for lower electronic states, which also tries spin in the main method, and in the others if the gap is narrow. A gap is between the last filled and the first empty level there, a defect's included. The smooth cutoff is centred at 570 eV, or 510 eV in HSE06. The cell's edges are free and its angles held, but for the monoclinic phase's own. The polar phase's long axis is a, its polar and spacer layers alternate along b, and its polar axis is c. Space groups are those of the pure oxides. Each phase was tested for a plateau by relaxing its atoms further, towards 0.001 eV/Å, and then its cell if they moved, and any fall of over 0.5 meV per formula unit was kept. The cations are in one fixed quasi-random arrangement. Coordinations are Hoppe's effective ones, with their weighted bond lengths. The search for the tetragonal phase leans against forms in which Hf and Zr lose their eighth bond, and of two searches for a sevenfold phase, one that keeps it whole is preferred to one that half collapses. Two cells' levels are lined up by the mean electrostatic potential at their O atoms. There is no vibrational, surface or interface energy.", "known_errors": ["The checks against measurements give mean differences, for r²SCAN+rVV10 unless another method is named. Our marks were set beforehand. A value's is in brackets, and changes between compositions or stresses have to be within 50% of their size, with 80% going the right way.", "The polar phase's lattice constants, against measured ones of HfO2 with Ce, Y or Zr and of ZrO2: 0.6% off on 16 values (mark 1%). This met our marks.", "The HSE06 gap, against a film of Hf0.5Zr0.5O2: 6% too high on 1 value (mark 10%). This met our marks.", "The tetragonal phase's energy over the monoclinic's at 0 K, against the heats of that change in hot HfO2 and ZrO2: 28% too high on 2 values (mark 30%); the change is 98% off. This missed our marks.", "Whether the dopants with which one lab found a high remanent polarisation (Y, La, Sr, Ba, Nd, Sm and Er) favour polar over monoclinic HfO2, at 6.25%, more than those with a low one (Al, Ga, In, Mg, Co and Ni): 42 of 42 pairs go the right way. This met our marks. The order within either group wasn't tested.", "Which way HfO2's phases move with more Y, Sr, Ba, Mg or Ce, against experiment: 5 of 6 go the right way. This met our marks. The wrong one is Mg's.", "Other dopants weren't checked, nor the effects of vacancies or strain.", "VASP's r²SCAN+rVV10 differs by 6% on 23 energies (of 36 meV per formula unit on average).", "In undoped crystals, on 33 energies (of 47 meV per formula unit on average), the differences from the RPA are 6% for r²SCAN+rVV10, 33% for r²SCAN, 13% for PBEsol, 35% for LDA and 50% for HSE06.", "A doped cell's stress-free phases are searched twice, the second time harder. So a lower form may remain.", "Another quasi-random arrangement of the dopants changed 84 energies between phases by 24% on average, and 28 meV per formula unit at most."], "energy_over_the_polar_phase_meV_per_formula_unit": {"monoclinic (P2₁/c)": {"r²SCAN+rVV10": -30.3, "r²SCAN": -47.3, "PBEsol": -44.7, "LDA": -30.8, "HSE06": -61.3, "methods_agree_on_the_sign": "yes"}, "antipolar orthorhombic (Pbca)": {"r²SCAN+rVV10": 2.0, "r²SCAN": 9.0, "PBEsol": 4.4, "LDA": 0.3, "HSE06": 13.4, "methods_agree_on_the_sign": "too close to tell"}, "tetragonal (P4₂/nmc)": {"r²SCAN+rVV10": -19.1, "r²SCAN": -14.9, "PBEsol": -12.9, "LDA": -28.7, "HSE06": -12.1, "methods_agree_on_the_sign": "yes"}}, "lowest_of_these": {"r²SCAN+rVV10": "monoclinic", "r²SCAN": "monoclinic", "PBEsol": "monoclinic", "LDA": "monoclinic", "HSE06": "monoclinic"}, "r²SCAN+rVV10_over_the_polar_phase_in_two_other_quasi_random_arrangements_searched_once_meV_per_formula_unit": [{"monoclinic": -29.6, "antipolar": 6.1, "tetragonal": -11.3}, {"monoclinic": -29.2, "antipolar": -0.4, "tetragonal": -22.3}], "changes": {"from": "ZrO2, stress-free", "the monoclinic (P2₁/c) phase's energy over the polar phase's, in meV per formula unit": {"r²SCAN+rVV10": 3.9, "r²SCAN": 3.1, "PBEsol": 8.0, "LDA": 8.7, "HSE06": 1.4, "methods_agree_on_the_sign": "too close to tell"}, "the antipolar orthorhombic (Pbca) phase's energy over the polar phase's, in meV per formula unit": {"r²SCAN+rVV10": 15.8, "r²SCAN": 19.0, "PBEsol": 15.6, "LDA": 13.5, "HSE06": 20.8, "methods_agree_on_the_sign": "yes"}, "the tetragonal (P4₂/nmc) phase's energy over the polar phase's, in meV per formula unit": {"r²SCAN+rVV10": -45.9, "r²SCAN": -45.3, "PBEsol": -38.9, "LDA": -38.8, "HSE06": -43.8, "methods_agree_on_the_sign": "yes"}, "the polar phase's gap, in eV": {"r²SCAN+rVV10": -0.13, "r²SCAN": -0.09, "PBEsol": -0.28, "LDA": -0.3, "HSE06": -0.14, "methods_agree_on_the_sign": "yes"}, "the polar phase's last filled and first empty levels, in eV": {"HSE06": [0.0, -0.14]}}, "phases": {"polar orthorhombic (Pca2₁)": {"search": "PET-MAD relaxed 67 starts, of which 66 kept this phase, and r²SCAN+rVV10 refined 3.", "r²SCAN+rVV10": {"a_b_c_A": [5.293, 5.048, 5.071], "volume_per_cation_site_A3": 33.87, "by_element": {"Si": {"coordination": 4.9, "bond_A": 1.783, "bader_charge_e": 3.29}, "Zr": {"coordination": 6.5, "bond_A": 2.137, "bader_charge_e": 2.69}, "Sn": {"coordination": 6.1, "bond_A": 2.084, "bader_charge_e": 2.6}, "O": {"coordination": 3.2, "bond_A": 2.114, "bader_charge_e": -1.35}}, "mean_anion_shifts_from_fluorite_A": {"tetragonal_along_a": 0.382, "polar_along_c": 0.245, "antipolar_along_c": 0.261}, "rms_shift_from_the_pure_phase_A": 0.14}, "r²SCAN": {"a_b_c_A": [5.315, 5.059, 5.085]}, "PBEsol": {"a_b_c_A": [5.275, 5.035, 5.059]}, "LDA": {"a_b_c_A": [5.224, 5.001, 5.02]}, "gap_eV": {"r²SCAN+rVV10": 4.27, "r²SCAN": 4.31, "PBEsol": 3.59, "LDA": 3.6, "HSE06": 5.38}}, "monoclinic (P2₁/c)": {"search": "PET-MAD relaxed 59 starts, of which 59 kept this phase, and r²SCAN+rVV10 refined 3.", "r²SCAN+rVV10": {"a_b_c_A": [5.351, 5.155, 5.172], "angles_deg": [90.0, 90.0, 99.6], "volume_per_cation_site_A3": 35.17, "by_element": {"Si": {"coordination": 4.0, "bond_A": 1.669, "bader_charge_e": 3.29}, "Zr": {"coordination": 6.6, "bond_A": 2.136, "bader_charge_e": 2.68}, "Sn": {"coordination": 6.0, "bond_A": 2.086, "bader_charge_e": 2.6}, "O": {"coordination": 3.2, "bond_A": 2.108, "bader_charge_e": -1.35}}}, "r²SCAN": {"a_b_c_A": [5.371, 5.171, 5.176], "angles_deg": [90.0, 90.0, 99.6]}, "PBEsol": {"a_b_c_A": [5.331, 5.144, 5.171], "angles_deg": [90.0, 90.0, 99.9]}, "LDA": {"a_b_c_A": [5.28, 5.102, 5.141], "angles_deg": [90.0, 90.0, 99.9]}, "gap_eV": {"r²SCAN+rVV10": 4.09, "r²SCAN": 4.12, "PBEsol": 3.47, "LDA": 3.46, "HSE06": 5.16}, "last_filled_and_first_empty_levels'_shifts_from_the_polar_phase_eV": {"HSE06": [0.06, -0.16]}}, "antipolar orthorhombic (Pbca)": {"search": "PET-MAD relaxed 51 starts, of which 51 kept this phase, and r²SCAN+rVV10 refined 4.", "r²SCAN+rVV10": {"a_b_c_A": [5.239, 5.021, 5.081], "volume_per_cation_site_A3": 33.41, "by_element": {"Si": {"coordination": 4.7, "bond_A": 1.767, "bader_charge_e": 3.27}, "Zr": {"coordination": 6.8, "bond_A": 2.147, "bader_charge_e": 2.69}, "Sn": {"coordination": 6.7, "bond_A": 2.124, "bader_charge_e": 2.6}, "O": {"coordination": 3.3, "bond_A": 2.122, "bader_charge_e": -1.35}}}, "r²SCAN": {"a_b_c_A": [5.248, 5.034, 5.096]}, "PBEsol": {"a_b_c_A": [5.229, 5.012, 5.07]}, "LDA": {"a_b_c_A": [5.191, 4.976, 5.028]}, "gap_eV": {"r²SCAN+rVV10": 4.0, "r²SCAN": 3.99, "PBEsol": 3.43, "LDA": 3.46, "HSE06": 5.1}, "last_filled_and_first_empty_levels'_shifts_from_the_polar_phase_eV": {"HSE06": [0.09, -0.19]}}, "tetragonal (P4₂/nmc)": {"search": "PET-MAD relaxed 51 starts, of which 51 kept this phase, and r²SCAN+rVV10 refined 2.", "r²SCAN+rVV10": {"a_b_c_A": [5.21, 5.075, 5.074], "volume_per_cation_site_A3": 33.54, "by_element": {"Si": {"coordination": 4.0, "bond_A": 1.675, "bader_charge_e": 3.3}, "Zr": {"coordination": 6.5, "bond_A": 2.144, "bader_charge_e": 2.7}, "Sn": {"coordination": 5.7, "bond_A": 2.068, "bader_charge_e": 2.59}, "O": {"coordination": 3.1, "bond_A": 2.112, "bader_charge_e": -1.36}}, "rms_shift_from_the_pure_phase_A": 0.16, "share_of_Hf_and_Zr_with_eight_bonds_of_those_that_vacancies_allow": 1}, "r²SCAN": {"a_b_c_A": [5.24, 5.086, 5.084]}, "PBEsol": {"a_b_c_A": [5.182, 5.063, 5.065]}, "LDA": {"a_b_c_A": [5.101, 5.025, 5.035]}, "gap_eV": {"r²SCAN+rVV10": 4.5, "r²SCAN": 4.53, "PBEsol": 3.85, "LDA": 3.82, "HSE06": 5.62}, "last_filled_and_first_empty_levels'_shifts_from_the_polar_phase_eV": {"HSE06": [-0.12, 0.13]}}, "non-polar orthorhombic (Pbcn)": {"search": "PET-MAD relaxed 51 starts, of which 47 kept this phase, and r²SCAN+rVV10 refined 2.", "not_found": "In r²SCAN+rVV10 it relaxed to a structure nearer to the tetragonal phase. It ended 0.16 Å rms from the pure tetragonal phase, with 0 atoms over 0.7 Å from its sites, and 5% of the way to the antipolar phase. That end lies at -19.1 meV per formula unit from the polar phase."}}, "r²SCAN+rVV10_structure_of_the_polar_phase": {"cell_A": [[10.585, 0.0, 0.0], [0.0, 10.095, 0.0], [0.0, 0.0, 10.143]], "fractional_positions": {"Si": "0.0276 0.9880 0.0064", "Zr": "0.0157 0.0094 0.4975; 0.9897 0.2314 0.2360; 0.9796 0.2371 0.7546; 0.0167 0.5097 0.9993; 0.0080 0.5015 0.5046; 0.9885 0.7456 0.2508; 0.9850 0.7476 0.7510; 0.2395 0.0103 0.2474; 0.2273 0.0054 0.7602; 0.2679 0.2539 0.0103; 0.2652 0.2385 0.5037; 0.2317 0.5092 0.7459; 0.2677 0.7399 0.0007; 0.2613 0.7420 0.4987; 0.5099 0.0088 0.0010; 0.5131 0.0097 0.4991; 0.4919 0.2476 0.2534; 0.4810 0.2451 0.7495; 0.5183 0.5132 0.9966; 0.5156 0.5076 0.4987; 0.4875 0.7417 0.2494; 0.4814 0.7421 0.7457; 0.7359 0.0046 0.2463; 0.7282 0.0095 0.7466; 0.7622 0.2444 0.9965; 0.7686 0.2410 0.4933; 0.7408 0.5064 0.2476; 0.7366 0.5111 0.7478; 0.7666 0.7507 0.0007; 0.7646 0.7431 0.4990", "Sn": "0.2263 0.5042 0.2617", "O": "0.1469 0.1444 0.1277; 0.1165 0.1436 0.3770; 0.1353 0.1447 0.6352; 0.0740 0.1080 0.8876; 0.0749 0.4029 0.1729; 0.1824 0.4071 0.4354; 0.0653 0.4079 0.6795; 0.1790 0.4038 0.9203; 0.1445 0.6399 0.1304; 0.1099 0.6376 0.3780; 0.1323 0.6451 0.6267; 0.1139 0.6464 0.8784; 0.0652 0.9120 0.1585; 0.1770 0.9022 0.4141; 0.0679 0.9068 0.6700; 0.1730 0.9086 0.9400; 0.3935 0.1165 0.1293; 0.3654 0.1055 0.3770; 0.3838 0.1055 0.6286; 0.3465 0.1172 0.8800; 0.3256 0.3538 0.1824; 0.4335 0.3389 0.4315; 0.3173 0.3444 0.6766; 0.4331 0.3470 0.9287; 0.3973 0.6180 0.1178; 0.3605 0.6054 0.3680; 0.3834 0.6082 0.6197; 0.3632 0.6076 0.8711; 0.3222 0.8479 0.1731; 0.4301 0.8395 0.4288; 0.3108 0.8422 0.6776; 0.4248 0.8494 0.9181; 0.6434 0.1405 0.1245; 0.6170 0.1415 0.3734; 0.6335 0.1470 0.6226; 0.5968 0.1406 0.8759; 0.5758 0.4074 0.1720; 0.6806 0.4056 0.4216; 0.5677 0.4117 0.6777; 0.6841 0.4112 0.9218; 0.6449 0.6426 0.1234; 0.6144 0.6411 0.3731; 0.6351 0.6436 0.6226; 0.6134 0.6492 0.8730; 0.5695 0.9064 0.1738; 0.6808 0.9084 0.4249; 0.5638 0.9078 0.6734; 0.6796 0.9116 0.9271; 0.9100 0.0931 0.0923; 0.8683 0.1053 0.3605; 0.8848 0.1071 0.6149; 0.8334 0.1362 0.8509; 0.8251 0.3356 0.1740; 0.9331 0.3402 0.4171; 0.8211 0.3504 0.6636; 0.9306 0.3502 0.9239; 0.8938 0.6081 0.1277; 0.8629 0.6081 0.3767; 0.8854 0.6122 0.6273; 0.8647 0.6201 0.8773; 0.8188 0.8379 0.1816; 0.9316 0.8438 0.4255; 0.8170 0.8439 0.6784; 0.9363 0.8703 0.9325"}}, "run_times": ["one phase's search with PET-MAD, and its r²SCAN+rVV10 relaxations in our DFT code, 20 runs (96 atoms): 151 to 702 s each on 8 vCPUs (AMD EPYC 9755, Intel Xeon, Intel Xeon 6975P-C).", "tighter r²SCAN+rVV10 relaxations of the phases in our DFT code, 12 runs (96 atoms): 54 to 101 s each on 8 vCPUs (AMD EPYC 9755).", "r²SCAN+rVV10 single points in our DFT code, with a search for lower electronic states and Bader charges (96 atoms): 1,631 s on 8 vCPUs (AMD EPYC 9755).", "the phases, bands and saddle relaxed again in r²SCAN, in our DFT code, with steps from PET-MAD (96 atoms): 2,679 s on 8 vCPUs (AMD EPYC 9755).", "tighter r²SCAN relaxations of the phases in our DFT code (96 atoms): 248 s on 8 vCPUs (AMD EPYC 9755).", "r²SCAN single points in our DFT code, with a search for lower electronic states (96 atoms): 778 s on 8 vCPUs (AMD EPYC 9755).", "the phases, bands and saddle relaxed again in PBEsol, in our DFT code, with steps from PET-MAD (96 atoms): 1,490 s on 8 vCPUs (AMD EPYC 9755).", "tighter PBEsol relaxations of the phases in our DFT code (96 atoms): 189 s on 8 vCPUs (AMD EPYC 9755).", "PBEsol single points in our DFT code, with a search for lower electronic states (96 atoms): 174 s on 8 vCPUs (AMD EPYC 9755).", "the phases, bands and saddle relaxed again in LDA, in our DFT code, with steps from PET-MAD (96 atoms): 1,440 s on 8 vCPUs (AMD EPYC 9755).", "tighter LDA relaxations of the phases in our DFT code (96 atoms): 129 s on 8 vCPUs (AMD EPYC 9755).", "LDA single points in our DFT code, with a search for lower electronic states (96 atoms): 217 s on 8 vCPUs (AMD EPYC 9755).", "HSE06 single points in our DFT code, with a search for lower electronic states (96 atoms): 54 s on one H100.", "r²SCAN+rVV10 single points in our DFT code, with a search for lower electronic states, 2 runs (96 atoms): 253 to 256 s each on 8 vCPUs (AMD EPYC 9755)."]}